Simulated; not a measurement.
{"formula": "Sr2ZnWO6", "space_group": "P2_1/c", "property": "point defect", "of": {"defect": "Nb on W's site"}, "method": {"name": "HSE06 supercell at one k-point, with the atoms held where r²SCAN left them after a search in PBEsol, and corrected for its size", "program": "VASP 6.6.1, with our DFT code for the band gap and the permittivities, and pydefect 0.10.1 for the correction"}, "notes": ["Charges from +1 to −1 were calculated, in a supercell of 80 atoms whose images lie 11.2 Å apart. There, at one mean-value k-point, away from Γ, VASP relaxed twelve defect structures with PBEsol, and then, with r²SCAN, the best at each charge that the defect held. A relaxation stops, often at its first step in the second functional, once it is predicted to gain under 4 meV more in the first or 8 meV in the second, and that gain is counted. One that runs out of steps may have up to 50 meV left. The size correction (after Kumagai and Oba) uses a static permittivity of 25 to 32 by axis.", "Where Nb has a partly filled d or f shell, its levels are less sure, since its structures and spins come from semilocal functionals, and a hybrid too can misplace such a shell.", "This Nb has no valence electron left to give once the defect's charge is −1, so at +1 the further holes are on the host's atoms. Only the nearest neighbours are listed, so longer bonds may be left out.", "In such a compound of W, HSE06's gap may be too wide as well as too narrow, and the levels' depths err with it.", "The remaining notes are on the crystal's structure and ground state.", "In a wide-gap oxide of Ti, V, Nb, Ta, Mo or W, the gap in r²SCAN is typically 0 to 15% below the measured edge of absorption, by our tests.", "With spin–orbit coupling a gap in r²SCAN is usually too narrow, so it needn't be nearer the real one than the gap without."], "caution": "Some of these results are doubtful; see the notes after them.", "structure": {"cell": {"a": 5.627, "b": 5.607, "c": 9.713, "beta": 125.35}, "sites": [["Sr", "4e", 0.2524, 0.017, 0.7495], ["Zn", "2a", 0, 0, 0], ["W", "2d", 0.5, 0, 0.5], ["O", "4e", 0.2077, 0.0063, 0.2609], ["O", "4e", 0.2666, 0.7173, 0.0273], ["O", "4e", 0.3125, 0.2373, 0.0279]], "relaxed_in": "r²SCAN", "starting_structure": "a measured one from the Crystallography Open Database"}, "values": {"host_band_gap_eV": 4.58, "stable_charges": [1, -1], "transition_levels": [{"charges": "+1/-1", "above_valence_band_eV": 0.93, "below_conduction_band_eV": 3.65}]}, "ground_state": {"method": "r²SCAN", "program": "our DFT code", "energy_above_hull_meV_per_atom": 0, "magnetic_order": "none"}, "notes_on_the_results": {"notes": ["The perfect crystal gains by a distortion that a defect or a carrier set off in another calculation, so it is probably unstable at 0 K, and these numbers are for the undistorted form.", "VASP then ran HSE06 on four of the defect's structures and on the perfect cell, with the atoms held. Those are the states that were stable in r²SCAN or might become so, with any other spin that lay lowest in PBEsol but that neither of the two could hold, and the hybrid hasn't tested any other charge. The valence-band top is the perfect cell's highest level, moved by r²SCAN's step from its k-point to the true top, and the gap of 4.6 eV is HSE06's by our DFT code. These values leave out spin–orbit coupling, which narrows the ground state's gap by 0.10 eV.", "As the Fermi level rises through the gap, the defect's charge goes from +1 to −1. (+1/−1) lies 0.93 eV above the valence-band top and 3.65 eV below the conduction-band bottom. It takes more than one electron at once (negative U), and there the charge 0 lies 0.30 eV higher.", "Counting from the valence-band top, the study from r²SCAN's energies, in the same gap, has (+1/−1) at 0.90 eV.", "At a charge of −1, it has 6 O at 1.99 Å, where W had 6 O at 1.92 Å. At a charge of +1, it has 6 O at 1.88 to 2.19 Å, where W had 6 O at 1.92 Å, and lies 0.3 Å off the site, and one O atom has moved 1.1 Å off its site, and two O have formed a bond of 1.52 Å.", "At a charge of +1, HSE06 leaves a force of 0.7 eV/Å, net of any in the perfect cell, on an atom, so that state might gain up to some tenths of an eV by relaxing."], "on_the_method": {"known_error": "Only two deep acceptors' levels were checked, which were 0.06 and 0.13 eV deeper than measured."}}, "run_times": {"this_property": ["Our DFT code, r²SCAN single point (20 atoms, 36 k-points): 8 s on 4 vCPUs (AMD EPYC 9R45).", "Our DFT code, HSE06 single point with band energies (20 atoms, 24 k-points, bands at 6 k-points): 1.9 min on 16 vCPUs (AMD EPYC).", "Our DFT code, r²SCAN single point with band energies (20 atoms, 80 k-points, bands at 4 k-points): 14 s on 4 vCPUs (AMD EPYC).", "Our DFT code, r²SCAN DFPT Γ-point phonons, permittivity and Born charges with their ground state (20 atoms, 36 k-points, further k-points of its own for the field's response): 29 s on 16 vCPUs (AMD EPYC).", "pydefect, finite-size charge corrections, 19 runs: 2 to 4 s each on 4 vCPUs, summing to 46 s.", "Its runs, timed or not, include those on the perfect crystal, and the semilocal search for the defect's structures."]}}